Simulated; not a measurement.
{"formula": "Ca3Fe2Si3O12", "space_group": "Ia-3d", "property": "relaxed structure and ground state", "method": {"name": "revPBE", "program": "dft", "in_general": "The crystal is relaxed with density functional theory in a plane-wave PAW code, using revPBE, a GGA functional, with spin. DFT starts from a learned potential's guess (PET-MAD or PET-OMat) where that lies near the starting structure, and from the starting structure too where the guess goes far. A few collinear magnetic orders are tried wherever a moment survives, and the relaxation keeps the starting symmetry unless such an order lowers it. All this is at 0 K, for perfectly ordered crystals, without zero-point energy, spin–orbit coupling, a Hubbard U or long-range dispersion forces."}, "structure": {"cell": {"a": 12.287}, "sites": [["Ca", "24c", 0.125, 0, 0.25], ["Fe", "16a", 0, 0, 0], ["Si", "24d", 0.375, 0, 0.25], ["O", "96h", 0.0394, 0.0481, 0.6562]], "relaxed_in": "revPBE", "starting_structure": "a measured one from the Crystallography Open Database", "before_relaxation": {"space_group": "Ia-3d", "cell": {"a": 12.064}, "sites": [["Ca", "24c", 0.125, 0, 0.25], ["Fe", "16a", 0, 0, 0], ["Si", "24d", 0.375, 0, 0.25], ["O", "96h", 0.0393, 0.0486, 0.6554]]}}, "values": {"volume_Å3_per_atom": 11.59, "density_g_per_cm3": 3.64, "formation_energy_eV_per_atom": -2.394, "band_gap_eV": 1.08, "least_direct_gap_eV": 1.1, "magnetic_order": "antiferromagnetic", "net_spin_moment_μB_per_formula_unit": 0.0, "largest_atomic_spin_moment_μB": 3.87}, "measured": ["Measured at an unlisted temperature: a = 12.064 Å (Pilati et al., Acta Crystallographica B, 1996; COD 2101484). The relaxed volume is 5.7% larger. In the measured cell, the relaxed fractional coordinates put every atom within 0.02 Å of its measured place."], "notes_on_the_results": {"notes": ["Relaxed Ca₃Fe₂Si₃O₁₂: space group Ia-3d, 80 atoms in the primitive cell, 11.59 Å³ per atom, 3.64 g/cm³", "Neighbours: Ca has 8 O (4 at 2.40 and 4 at 2.56 Å). Fe has 6 O at 2.07 Å [FeO₆ octahedron]. Si has 4 O at 1.67 Å [SiO₄ tetrahedron, angles 102 to 113°]. O has 1 Si at 1.67 Å, 1 Fe at 2.07 Å (Si–O–Fe 133°) and 2 Ca at 2.40 and 2.56 Å. The shortest Ca–Si distance is 3.07 Å, Ca–Fe 3.43 Å, Fe–Si 3.43 Å, Ca–Ca 3.76 Å and Si–Si 3.76 Å.", "Formation energy: −2.394 eV per atom, from fcc Ca (space group Fm-3m), ferromagnetic bcc Fe (space group Im-3m), Si (space group Fd-3m) and O₂ molecules.", "Magnetism: antiferromagnetic, with no net moment. Spins are opposed in half of the Fe–Fe pairs at 5.32 Å and in all at 6.14 Å. The spins form (111) layers 1.8 Å apart, two up and two down. The moments within atomic spheres, whose radii are about 0.4 of each atom's shortest bond and so grow with it, are Fe ±3.87, O ±0.09 μB.", "This is the lowest state found from 16 collinear starts. On the structure relaxed from parallel spins, rougher runs with fewer k-points give the states these energies in meV per Fe, by the share of Fe–Fe pairs that are opposed: this order (half at 5.32 Å and all at 6.14 Å), −24; half at 5.32 Å and 2/3 at 6.14 Å, −18.9; 5/8 at 5.32 Å and half at 6.14 Å, −18.4; half at 5.32 Å and 7/12 at 6.14 Å, −17.6; all at 5.32 Å and none at 6.14 Å, −17.0; parallel, 0. With the full k-points, and relaxed only where that promised a gain, this state lies 24 meV per Fe below parallel spins. This order promised next to none, so its structure is the one to which the parallel start relaxed. The list leaves out further states, from −16.6 up.", "Band gap (revPBE): 1.08 eV, indirect. The least direct gap is 1.10 eV. That is in the zone of the magnetic cell, which is twice as large as the crystal's primitive cell and folds its bands."]}, "run_times": {"this_calculation": ["The learned potential PET-OMat, first guess at the structure, which DFT may not use (80 atoms): 8 s on 4 vCPUs (Intel Xeon).", "revPBE single point, 21 runs (spin-polarised): from 11 s (80 atoms, 3×3×3 k-mesh, light settings) to 84 s (80 atoms, 4×4×4 k-mesh) on 16 vCPUs, summing to 11 min.", "revPBE single point (80 atoms, 3×3×3 k-mesh, light settings): 17 s on 4 vCPUs (AMD EPYC).", "revPBE relaxation (80 atoms, 3×3×3 k-mesh, spin-polarised, 6 steps): 26 s on 16 vCPUs (AMD EPYC).", "revPBE single point with band energies, 2 runs (160 atoms, 32 k-points, spin-polarised): 2.2 min (bands at 6 k-points) and 2.5 min (bands at 4 k-points) on 16 vCPUs.", "Together these used 4.5 vCPU-hours."]}}